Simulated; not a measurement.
{"material": "amorphous Ge₉Se₈₁S₁₀", "nominal_atomic_percent": {"Ge": 9.0, "S": 10.0, "Se": 81.0}, "how_its_cells_were_made": "A learned potential (a NEP) cooled 6 melts of about 100 atoms (starting temperature 1200 K) at 0.7 K/ps, under 0.3 GPa, and another, PET-MAD, annealed them. VASP, in r²SCAN+rVV10 without spin, then relaxed each glass's atoms and volume at 0 K. The melts were cooled under a load, which was chosen to bring six trial glasses near their measured densities. So fast a quench leaves more disorder than a real glass has, and the composition may really crystallise or unmix.", "cell": "Number 4 of 6. One cell's values scatter about the glass's.", "atoms_in_the_cell": {"Ge": 9, "S": 10, "Se": 81}, "structure": {"method": "A learned potential's quench, last relaxed in r²SCAN+rVV10 by our DFT code.", "cubic_cell_side_angstrom": 14.429, "positions_angstrom": {"Ge": [[5.14, 12.18, 2.68], [4.03, 0.16, 4.76], [13.12, 5.8, 4.57], [10.15, 12.19, 7.96], [3.22, 9.92, 8.47], [4.97, 9.0, 1.54], [11.5, 14.06, 10.64], [1.73, 1.15, 13.77], [8.23, 8.57, 12.39]], "S": [[14.16, 3.77, 0.61], [6.31, 9.75, 12.33], [11.58, 13.78, 7.28], [11.1, 9.2, 3.69], [14.39, 10.58, 13.51], [7.32, 12.21, 3.22], [4.77, 11.11, 0.78], [4.53, 14.33, 2.59], [1.61, 1.75, 11.59], [10.63, 10.59, 13.52]], "Se": [[11.49, 1.47, 4.45], [4.29, 5.23, 11.94], [4.58, 0.15, 8.94], [1.75, 4.39, 3.25], [3.82, 11.15, 4.35], [8.14, 10.27, 5.66], [7.46, 6.33, 12.24], [1.9, 11.49, 7.2], [13.86, 2.83, 8.55], [9.59, 9.14, 10.53], [5.82, 1.43, 12.2], [13.84, 4.92, 9.57], [9.53, 12.84, 10.18], [12.97, 12.27, 4.27], [13.0, 4.05, 13.1], [9.63, 5.48, 6.03], [9.56, 8.8, 14.35], [5.88, 8.7, 10.35], [4.71, 12.63, 5.98], [0.01, 10.21, 7.83], [1.33, 14.25, 10.57], [1.33, 12.75, 1.59], [1.62, 0.51, 7.18], [11.56, 9.65, 11.78], [2.99, 7.9, 7.15], [6.69, 4.26, 0.8], [8.89, 5.67, 10.44], [0.15, 10.63, 10.13], [12.49, 6.28, 13.19], [5.27, 2.0, 5.61], [0.95, 8.58, 14.09], [8.01, 12.24, 6.95], [9.33, 13.62, 0.58], [6.55, 0.42, 10.22], [3.01, 6.5, 1.08], [7.84, 12.89, 13.32], [3.34, 4.54, 5.08], [11.31, 2.01, 10.63], [12.07, 8.07, 2.03], [5.79, 13.93, 13.59], [5.03, 4.57, 8.31], [12.87, 14.34, 3.25], [9.1, 8.88, 7.26], [5.51, 10.48, 8.84], [2.17, 9.47, 10.59], [7.99, 3.51, 10.37], [11.01, 0.44, 13.97], [4.58, 7.68, 14.05], [1.7, 0.49, 4.81], [8.87, 4.96, 1.35], [5.28, 5.2, 4.02], [9.31, 2.24, 11.86], [10.18, 3.03, 1.27], [14.27, 3.69, 4.38], [8.2, 2.16, 7.55], [13.77, 11.48, 0.93], [6.32, 6.52, 7.94], [14.09, 7.23, 2.9], [6.02, 3.25, 2.8], [8.06, 10.61, 1.85], [10.13, 3.37, 7.0], [3.4, 5.44, 9.77], [11.15, 10.05, 7.49], [7.05, 8.66, 2.68], [0.13, 7.26, 12.4], [7.35, 0.8, 5.82], [13.57, 7.16, 6.47], [3.41, 2.62, 0.2], [5.11, 7.7, 6.26], [12.39, 13.38, 12.74], [12.39, 6.19, 8.25], [13.04, 13.47, 8.92], [9.55, 1.77, 3.2], [10.81, 5.41, 4.04], [14.21, 1.59, 0.7], [3.4, 13.15, 10.41], [2.29, 13.28, 13.97], [11.02, 11.31, 3.19], [1.74, 2.72, 7.89], [2.56, 4.44, 13.38], [3.18, 8.22, 2.84]]}}, "density": {"method": "The volume that VASP's r²SCAN+rVV10 gave after the learned potential's quench.", "known_error": "It was about 4% under the measured density in 32 chalcogenide glasses and films.", "g_per_cm3": 4.07}, "thermal_conductivity": {"method": "Calculated by the harmonic theory of Allen and Feldman, in r²SCAN+rVV10 without spin, by our plane-wave PAW DFT code. That relaxed the cell's atoms again at its volume, to 0.003 eV/Å, and found its force constants by perturbation theory, at 300 eV and Γ. They were interpolated to 4×4×4 wavevectors, with the long-ranged forces of the Born charges. A mode's diffusivity sums its couplings to the others by the heat flux, and we gave that sum's delta function a Gaussian's standard deviation of 0.37 meV, which is four spacings of the lower half of the modes. The modes have Bose–Einstein statistics, and the structure is frozen at every temperature. Anharmonicity, the long free paths of sound waves, any electrons' heat and a film's interfaces are left out.", "known_error": "It usually reads low, and it failed its check on changes. For about 35 chalcogenide glasses and films at room temperature, it gave a median of about 0.75 of the measured value, and 0.6 to 1.15 for eight in ten. Most bulk selenides read about 0.7, as did Ge₂Sb₂Te₅, the best-measured film, while one laboratory's films and two Te-rich glasses mostly read high. It followed the changes among bulk Ge–Ga–Se glasses, but among like tellurides it did worse than assuming none. Other temperatures are unchecked, and many such glasses soften or crystallise below 600 K.", "at_300_k_w_per_m_k": 0.125, "along_x_y_and_z_at_300_k_w_per_m_k": [0.126, 0.139, 0.11], "by_temperature_w_per_m_k": {"100 K": 0.117, "150 K": 0.122, "200 K": 0.124, "250 K": 0.125, "300 K": 0.125, "400 K": 0.126, "500 K": 0.126, "600 K": 0.126}}, "dielectric_response": {"method": "Perturbation theory in r²SCAN+rVV10 by our DFT code, on one shifted k-point, with the ions' part from the harmonic modes at Γ. One soft mode can dominate that part in a cell.", "known_error": "These weren't checked against measurements, and defect levels in a quenched cell's gap can inflate them. In 99 chalcogenide cells the electronic constant was a median 6% above that of a method in VASP, and the static one 9%.", "electronic_dielectric_constant": 6.83, "static_dielectric_constant": 8.25, "mean_born_charges_e": {"Ge": 2.38, "S": -0.87, "Se": -0.16}}, "run_times": ["r²SCAN+rVV10 relaxation, perturbation theory with a field and Allen–Feldman sums in our DFT code (100 atoms): 1,064 s on 16 vCPUs (AMD EPYC)."]}